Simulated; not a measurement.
{"formula": "MgIn2Se4", "space_group": "P-1", "property": "effective masses", "method": {"name": "r²SCAN+rVV10 without spin–orbit coupling or phonons, as the bare bands' conductivity masses, averaged over each edge's carriers at 300 K", "program": "The DFT code and BoltzTraP2 26.3.1", "known_error": "In our tests against HSE06 with spin–orbit coupling, r²SCAN's mean masses were 8% off for the electrons of 12 semiconductors and 13% off for the holes of nine, which were mostly too light."}, "notes": ["A carrier's mass is the harmonic mean over directions.", "The distance to the next band is the least at one k-point, among the states within 0.1 eV of the edge.", "Spin–orbit coupling on its heavy atoms can change the masses markedly.", "Coordinates of k are in the reciprocal axes of the conventional cell.", "The remaining notes are on the crystal's structure and ground state.", "The gap in r²SCAN+rVV10 is typically 20 to 30% too narrow, by our tests."], "values": {"electron_mass_mₑ": 0.16, "electron_masses_by_direction_mₑ": {"at 5° from the normal to the ac plane": 0.16, "across that direction": 0.17}, "electron_mass_within_layers_mₑ": 0.16, "electron_density_of_states_mass_mₑ": 0.16, "effective_density_of_conduction_states_at_300_K_per_cm3": 1.6e+18, "conduction_bottom_at": "Γ", "distance_to_the_next_conduction_band_eV": 0.74, "hole_mass_mₑ": 1.3, "hole_masses_by_direction_mₑ": {"at 5° from [110]": 0.81, "at 3° from [1−10]": 0.94, "normal to the ab plane": 32}, "hole_mass_within_layers_mₑ": 0.87, "hole_density_of_states_mass_mₑ": 5.5, "effective_density_of_valence_states_at_300_K_per_cm3": 3.3e+20, "valence_top_at": "near k = (−0.17, 0.33, 0.33)", "distance_to_the_next_valence_band_eV": 0.0}, "structure": {"cell": {"a": 7.057, "b": 8.151, "c": 13.489, "alpha": 81.2, "beta": 84.95, "gamma": 89.98}, "sites": [["Mg", "2i", 0.1322, 0.1986, 0.2014], ["Mg", "2i", 0.2491, 0.374, 0.499], ["In", "2i", 0.1393, 0.6992, 0.2029], ["In", "2i", 0.2393, 0.8762, 0.5002], ["In", "2i", 0.3706, 0.0465, 0.7993], ["In", "2i", 0.3702, 0.5559, 0.7954], ["Se", "2i", 0.0991, 0.6473, 0.395], ["Se", "2i", 0.1057, 0.1551, 0.3922], ["Se", "2i", 0.1842, 0.779, 0.8811], ["Se", "2i", 0.1861, 0.2811, 0.8799], ["Se", "2i", 0.3109, 0.9724, 0.1181], ["Se", "2i", 0.3127, 0.4677, 0.1198], ["Se", "2i", 0.3987, 0.598, 0.603], ["Se", "2i", 0.401, 0.1011, 0.6057]], "relaxed_in": "r²SCAN+rVV10", "starting_structure": "a calculated one from the Alexandria database"}, "ground_state": {"method": "r²SCAN+rVV10", "program": "dft", "energy_above_hull_meV_per_atom": 0, "magnetic_order": "none"}, "run_times": {"this_property": ["r²SCAN+rVV10 single point with band energies, 7 runs (28 atoms, 18 k-points): from 21 s (bands at 1 k-point) to 5.3 min (bands at 320 k-points) on 16 vCPUs (Intel Xeon), summing to 21 min.", "BoltzTraP2, band interpolation and Boltzmann transport (28 atoms, 7 bands, 661 irreducible k-points): 28 s on 4 vCPUs (AMD EPYC).", "Together these used 5.7 vCPU-hours."]}}